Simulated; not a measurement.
{"formula": "La2NiPt4Sn3", "space_group": "P-4m2", "property": "magnetic moments under pressure", "method": {"name": "r²SCAN, from cells of slightly less and more volume with the shape and atoms relaxed, at 0 K", "program": "dft", "known_error": "In our tests of r²SCAN on three strongly magnetic metals, the net moment's fall with pressure was within 12% of the measured one in two of them, but three times too small in YFe₂, and in 29 crystals whose d ln m/d ln V was 1 or more, another meta-GGA found no magnetic order in half, and typically differed by a factor of two in the rest."}, "notes": ["The values leave out spin–orbit coupling."], "caution": "Some of these results are doubtful; see the notes after them.", "values": {"log_moment_slope_with_log_volume": null, "hydrostatic_bulk_modulus_GPa": 115}, "structure": {"cell": {"a": 4.475, "c": 10.782}, "sites": [["La", "2g", 0, 0.5, 0.2358], ["Ni", "1a", 0, 0, 0], ["Pt", "1c", 0.5, 0.5, 0.5], ["Pt", "1d", 0, 0, 0.5], ["Pt", "2g", 0, 0.5, 0.8733], ["Sn", "1b", 0.5, 0.5, 0], ["Sn", "2g", 0, 0.5, 0.6322]], "relaxed_in": "r²SCAN", "starting_structure": "a calculated one from the Alexandria database"}, "ground_state": {"method": "r²SCAN", "program": "dft", "energy_above_hull_meV_per_atom": 92, "magnetic_order": "ferromagnetic", "kind_of_order_is_decided_in_this_method": false}, "notes_on_the_results": {"notes": ["With 2% less and more volume (steps of 0.02 in ln V), and the shape and atoms relaxed, in the same magnetic order, the pressure changes by +2.42 and −2.18 GPa, which is a bulk modulus of 115 GPa. Each 1% of volume changes a by 0.61% and c by −0.21%.", "The moments are too weak for a slope, at 0.043 μB per atom. From the squeezed cell to the stretched one, the integral of the spin density's size is 0.000, 0.043 and 0.077 μB per atom.", "Its elastic constants didn't settle whether the structure is mechanically stable, and these results are for it with its symmetry kept.", "The remaining notes are on the crystal's structure and ground state.", "The magnetic order is undecided, since the lowest states are too close to rank with confidence. DFT often gives a metal weak moments that the real one lacks, so this one's may not be real."]}, "run_times": {"this_property": ["r²SCAN relaxation in a fixed cell, 6 runs (10 atoms, 384 k-points, spin-polarised): from 56 s (2 steps) to 3.5 min (3 steps) on 16 vCPUs (Intel Xeon), summing to 10 min."]}}